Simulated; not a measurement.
{"formula": "Zr3Cu4Si2", "space_group": "P-62m", "property": "shifts of the vibrations at Γ with pressure", "method": {"name": "harmonic modes at Γ, from force constants by perturbation theory in r²SCAN, in cells with 2% less and more volume, with the shape and atoms relaxed", "program": "The DFT code, with our own scripts for the modes and their slopes", "known_error": "In our only test on a metal, Sb, the slope was nearly twice the measured one, while in 14 insulators without moments, half of 62 measured slopes, all under 10 cm⁻¹ per GPa, were met within 0.4."}, "notes": ["A Grüneisen parameter is −d ln ν/d ln V, and a slope is that times the frequency over the bulk modulus, both at zero pressure and 0 K.", "In our tests, two codes' Grüneisen parameters differed by up to 0.15 for lines above 170 cm⁻¹, and mostly by up to 0.4 for those from 90 to 150, and none under 90 was compared. For a line near 90 cm⁻¹ that pressure softens fast, they were −5.9 and −4.4.", "In our tests on 20 non-magnetic metals in r²SCAN, 1.5 times the k-points along each axis changed the highest line's Grüneisen parameter by 3% or less in 18, and by 10 and 14% in the other two.", "The k-points can move a metal's low modes far: in our tests a denser mesh raised one by half in one metal, and made a large imaginary one real in another."], "caution": "Some of these results are doubtful; see the notes after them.", "values": {"highest_mode_slope_cm-1_per_GPa": 3.9, "highest_mode_gruneisen_parameter": 1.55, "least_gruneisen_parameter_of_modes_from_50_cm-1": 1.48, "modes": [{"frequency_cm-1": 120, "symmetry": "A2″", "allowed_in": "infrared", "gruneisen_parameter": 2.0, "slope_cm-1_per_GPa": 1.6, "kinetic_energy_and_motion": "Cu 57%, Zr 36%"}, {"frequency_cm-1": 142, "symmetry": "E″", "allowed_in": "Raman", "gruneisen_parameter": 2.7, "slope_cm-1_per_GPa": 2.5, "kinetic_energy_and_motion": "Cu 97%"}, {"frequency_cm-1": 143, "symmetry": "E′", "allowed_in": "Raman and infrared", "gruneisen_parameter": 1.6, "slope_cm-1_per_GPa": 1.5, "kinetic_energy_and_motion": "Cu 60%, Zr 35%"}, {"frequency_cm-1": 153, "symmetry": "E′", "allowed_in": "Raman and infrared", "gruneisen_parameter": 1.8, "slope_cm-1_per_GPa": 1.8, "kinetic_energy_and_motion": "Cu 54%, Zr 36%"}, {"frequency_cm-1": 155, "symmetry": "A1′", "allowed_in": "Raman", "gruneisen_parameter": 1.7, "slope_cm-1_per_GPa": 1.8, "kinetic_energy_and_motion": "Zr 86%"}, {"frequency_cm-1": 158, "symmetry": "A2′", "allowed_in": "neither Raman nor infrared", "gruneisen_parameter": 1.8, "slope_cm-1_per_GPa": 1.9, "kinetic_energy_and_motion": "Cu 99%"}, {"frequency_cm-1": 173, "symmetry": "E′", "allowed_in": "Raman and infrared", "gruneisen_parameter": 1.87, "slope_cm-1_per_GPa": 2.2, "kinetic_energy_and_motion": "Cu 67%, Zr 32%"}, {"frequency_cm-1": 181, "symmetry": "E″", "allowed_in": "Raman", "gruneisen_parameter": 1.79, "slope_cm-1_per_GPa": 2.2, "kinetic_energy_and_motion": "Zr 97%"}, {"frequency_cm-1": 194, "symmetry": "A1′", "allowed_in": "Raman", "gruneisen_parameter": 2.57, "slope_cm-1_per_GPa": 3.3, "kinetic_energy_and_motion": "Cu 86%"}, {"frequency_cm-1": 225, "symmetry": "E′", "allowed_in": "Raman and infrared", "gruneisen_parameter": 1.8, "slope_cm-1_per_GPa": 2.7, "kinetic_energy_and_motion": "Cu 63%, Zr 37%"}, {"frequency_cm-1": 227, "symmetry": "A2′", "allowed_in": "neither Raman nor infrared", "gruneisen_parameter": 1.67, "slope_cm-1_per_GPa": 2.5, "kinetic_energy_and_motion": "Zr 99%"}, {"frequency_cm-1": 228, "symmetry": "A2″", "allowed_in": "infrared", "gruneisen_parameter": 2.28, "slope_cm-1_per_GPa": 3.5, "kinetic_energy_and_motion": "Cu 99%"}, {"frequency_cm-1": 322, "symmetry": "E′", "allowed_in": "Raman and infrared", "gruneisen_parameter": 1.77, "slope_cm-1_per_GPa": 3.8, "kinetic_energy_and_motion": "Si 85%; stretches Cu–Si"}, {"frequency_cm-1": 334, "symmetry": "E′", "allowed_in": "Raman and infrared", "gruneisen_parameter": 1.55, "slope_cm-1_per_GPa": 3.5, "kinetic_energy_and_motion": "Si 90%; stretches Cu–Si"}, {"frequency_cm-1": 341, "symmetry": "A1″", "allowed_in": "neither Raman nor infrared", "gruneisen_parameter": 1.48, "slope_cm-1_per_GPa": 3.4, "kinetic_energy_and_motion": "Si 100%"}, {"frequency_cm-1": 377, "symmetry": "A2″", "allowed_in": "infrared", "gruneisen_parameter": 1.55, "slope_cm-1_per_GPa": 3.9, "kinetic_energy_and_motion": "Si 84%, Zr 16%"}], "bulk_modulus_GPa": 150, "percent_change_of_axes_for_1_percent_of_volume": {"a": 0.36, "c": 0.28}}, "structure": {"cell": {"a": 6.332, "c": 3.987}, "sites": [["Zr", "3f", 0.4101, 0, 0], ["Cu", "1a", 0, 0, 0], ["Cu", "3g", 0.7539, 0, 0.5], ["Si", "2d", "1/3", "2/3", 0.5]], "relaxed_in": "r²SCAN", "starting_structure": "a measured one from the Crystallography Open Database"}, "ground_state": {"method": "r²SCAN", "program": "dft", "energy_above_hull_meV_per_atom": 0, "magnetic_order": "none"}, "notes_on_the_results": {"notes": ["If it's really a metal, free electrons largely hide the infrared lines.", "A separate calculation of its harmonic spectrum, by frozen waves, found no imaginary mode at its own wavevectors."]}, "run_times": {"this_property": ["r²SCAN relaxation in a fixed cell, 7 runs (9 atoms, 832 k-points): from 9 s (2 steps) to 13 s (3 steps) on 16 vCPUs (AMD EPYC), summing to 81 s.", "r²SCAN DFPT Γ-point phonons with their ground state, 3 runs (9 atoms, 832 k-points): 9.9 to 19 min each on 16 vCPUs (AMD EPYC), summing to 45 min.", "Together these used 12 vCPU-hours."]}}